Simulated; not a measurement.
{"formula": "Bi6WO12", "space_group": "R-3", "property": "point defect", "of": {"defect": "interstitial H"}, "method": {"name": "DD-RSH-CAM supercell at one k-point, with the atoms held where r²SCAN+rVV10 left them after a search in PBEsol, and corrected for its size", "program": "VASP 6.6.1, with our DFT code for the band gap and the permittivities, and pydefect 0.10.1 for the correction", "known_error": "Hydrogen's levels were 0.13 eV from measured ones on average in eight semiconductors, though in wide gaps it came out deep where a shallow state is also seen."}, "notes": ["Charges from +1 to −1 were calculated, in a supercell of 76 atoms whose images lie 10.4 Å apart. There, at one mean-value k-point, away from Γ, VASP relaxed twelve defect structures with PBEsol, and then, with r²SCAN+rVV10, the best at each charge that the defect held. A relaxation stops, often at its first step in the second functional, once it is predicted to gain under 4 meV more in the first or 8 meV in the second, and that gain is counted. One that runs out of steps may have up to 50 meV left. The size correction (after Kumagai and Oba) uses a static permittivity of 37 to 82 by axis.", "Only its likeliest places were calculated, so a lower one may have been missed. Only the nearest neighbours are listed, so longer bonds may be left out.", "The remaining notes are on the crystal's structure and ground state.", "Without spin–orbit coupling, a wide gap in r²SCAN+rVV10 of an oxide of Bi is typically within about 10% of the measured edge of absorption.", "With spin–orbit coupling a gap in r²SCAN+rVV10 is usually too narrow, so it needn't be nearer the real one than the gap without."], "values": {"host_band_gap_eV": 3.84, "stable_charges": [1, 0, -1], "transition_levels": [{"charges": "+1/0", "above_valence_band_eV": 3.16, "below_conduction_band_eV": 0.67}, {"charges": "0/-1", "above_valence_band_eV": 3.61, "below_conduction_band_eV": 0.23}]}, "structure": {"cell": {"a": 10.357, "c": 9.315}, "sites": [["Bi", "18f", 0.0474, 0.2407, 0.6582], ["W", "3a", 0, 0, 0], ["O", "18f", 0.0423, 0.1704, 0.8835], ["O", "18f", 0.0398, 0.2012, 0.3869]], "relaxed_in": "r²SCAN+rVV10", "starting_structure": "a calculated one from the Alexandria database"}, "ground_state": {"method": "r²SCAN+rVV10", "program": "our DFT code", "energy_above_hull_meV_per_atom": 16, "magnetic_order": "none"}, "notes_on_the_results": {"notes": ["VASP then ran DD-RSH-CAM on three of the defect's structures and on the perfect cell, with the atoms held. Those are the states that were stable in r²SCAN or might become so, and the hybrid hasn't tested any other charge. The valence-band top is the perfect cell's highest level, moved by r²SCAN's step from its k-point to the true top, and the gap of 3.8 eV is DD-RSH-CAM's by our DFT code. These values leave out spin–orbit coupling, which narrows the ground state's gap by 0.53 eV. DD-RSH-CAM's share of exact exchange falls from 100% at short range to 16% at long range, which is the inverse of the crystal's electronic permittivity, and is half way between at 0.4 Å. Where a band edge is made of d levels whose shell isn't full, DD-RSH-CAM's gap can be far too wide: by 1 to 3 eV in the monoxides from MnO to NiO (Liu et al., 2020, J. Phys.: Condens. Matter 32, 015502). In our tests it is 0.7 eV too wide in TiO₂, whose shell is empty, and in LiCoO₂, whose cobalt has no moment, it is 6.5 eV where HSE06 gives 4.2.", "As the Fermi level rises through the gap, the defect's charge goes from +1 to 0, then −1. (+1/0) lies 3.16 eV above the valence-band top and 0.67 eV below the conduction-band bottom. (0/−1) lies 3.61 eV above the valence-band top and 0.23 eV below the conduction-band bottom.", "Counting from the valence-band top, the study from r²SCAN+rVV10's energies, in HSE06's gap of 3.3 eV, has (+1/−1) at 2.76 eV. That puts (+1/−1) 0.57 eV below HSE06's conduction-band bottom.", "At a charge of +1, it has 1 O at 0.99 Å. At a charge of 0, with one unpaired electron and 81% of the atoms' spin on one W, it has 1 O at 0.99 Å. At a charge of −1, it has 2 Bi at 2.04 to 2.24 Å and 2 O at 2.31 to 2.48 Å."]}, "run_times": {"this_property": ["Our DFT code, r²SCAN DFPT permittivity and Born charges with their ground state (19 atoms, 4×4×4 k-mesh, further k-points of its own for the field's response): 32 s on 16 vCPUs (AMD EPYC).", "Our DFT code, RPA@r²SCAN dielectric matrix at one q-point with its ground state (19 atoms, 4 k-points, 1,203 empty bands, 150 eV screening cutoff): 26 s on 16 vCPUs (AMD EPYC).", "Our DFT code, DD-RSH-CAM single point (19 atoms, 54 k-points): 69 s on 16 vCPUs (AMD EPYC).", "Our DFT code, DD-RSH-CAM's screened stand-in single point with band energies (19 atoms, 54 k-points, bands at 5 k-points): 2.7 min on 16 vCPUs (AMD EPYC).", "Our DFT code, r²SCAN single point, 2 runs (19 atoms): 6 s (54 k-points) and 16 s (162 k-points) on 4 vCPUs (Intel Xeon 6975P-C).", "Our DFT code, r²SCAN single point with band energies, 3 runs (19 atoms): from 12 s (54 k-points, bands at 40 k-points) to 15 s (54 k-points, bands at 47 k-points) on 4 vCPUs, summing to 39 s.", "Our DFT code, HSE06 single point with band energies (19 atoms, 54 k-points, bands at 3 k-points): 2.0 min on 16 vCPUs (AMD EPYC).", "Our DFT code, r²SCAN DFPT Γ-point phonons, permittivity and Born charges with their ground state (19 atoms, 4×4×4 k-mesh, further k-points of its own for the field's response): 67 s on 16 vCPUs (AMD EPYC).", "pydefect, finite-size charge corrections, 19 runs: 2 to 5 s each on 4 vCPUs (AMD EPYC), summing to 56 s.", "Its runs, timed or not, include those on the perfect crystal, and the semilocal search for the defect's structures."]}}